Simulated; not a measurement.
{"formula": "LaTe2S", "space_group": "Cmcm", "property": "relaxed structure and formation energy", "method": {"name": "r²SCAN+rVV10", "program": "dft", "known_error": "On layered crystals in our tests, it missed measured formation enthalpies by 0.08 eV per atom and volumes by 1.9% on average. Its competing phases and elements may have used one too. Put on one zero, their energies agreed within 0.13 meV per atom in nine of ten, but about one magnetic run in fifty ended in another state."}, "notes": ["The values with spin–orbit coupling rest on a further run, with no atom moved. All the others leave it out.", "The hull is built from a list of measured and predicted phases of these elements, in the same method. Most of those were relaxed by a learned potential and then loosely by DFT, which in a few left the potential's cell as it was.", "The states at the Fermi level are averaged over about 0.1 eV.", "A label such as Te1 counts that element's sites, in the structure's order.", "The formation energy is relative to double hcp La, trigonal Te and orthorhombic S₈.", "Our list of phases has no other structure of this formula, so none was compared."], "values": {"formation_energy_eV_per_atom": -1.497, "energy_above_hull_meV_per_atom": 0, "cohesive_energy_eV_per_atom": 4.58, "band_gap_eV": 0.0, "states_at_fermi_level_per_eV_per_atom": 0.16, "unenhanced_sommerfeld_coefficient_mJ_per_K2_per_mol_of_atoms": 0.37, "density_g_per_cm3": 6.17, "volume_Å3_per_atom": 28.69, "magnetic_order": "none", "formation_energy_with_spin_orbit_eV_per_atom": -1.493, "band_gap_with_spin_orbit_eV": 0.0, "states_at_fermi_level_with_spin_orbit_per_eV_per_atom": 0.16, "dimensions_of_bonding": 2, "is_polar": false, "nearest_neighbours_Å": {"La–S": 2.87, "Te–Te": 3.01}, "neighbours": {"La": "5 S (1 at 2.87 and 4 at 3.07 Å) and 4 Te (2 at 3.44 and 2 at 3.45 Å)", "Te1": "4 Te at 3.01 Å and 2 La at 3.45 Å", "Te2": "4 Te at 3.01 Å and 2 La at 3.44 Å", "S": "5 La (1 at 2.87 and 4 at 3.07 Å)"}, "lowest_mixture_of_other_formulas": [{"formula": "La2S3", "space_group": "Pnma", "share_of_atoms": 0.417, "formation_energy_eV_per_atom": -2.538, "structure_is_from": "the Materials Project"}, {"formula": "LaTe3", "space_group": "Cmcm", "share_of_atoms": 0.333, "formation_energy_eV_per_atom": -1.253, "structure_is_from": "the Materials Project"}, {"formula": "Te", "share_of_atoms": 0.25}], "energy_above_that_mixture_meV_per_atom": -21}, "structure": {"cell": {"a": 4.27, "b": 25.263, "c": 4.255}, "sites": [["La", "4c", 0, 0.1817, 0.25], ["Te", "4c", 0, 0.5746, 0.25], ["Te", "4c", 0, 0.9255, 0.25], ["S", "4c", 0, 0.2955, 0.25]], "relaxed_in": "r²SCAN+rVV10", "before_relaxation": {"source": "a calculated one from the Open Quantum Materials Database", "space_group": "Cmcm", "cell": {"a": 4.278, "b": 26.383, "c": 4.278}, "sites": [["La", "4c", 0, 0.185, 0.25], ["Te", "4c", 0, 0.5819, 0.25], ["Te", "4c", 0, 0.9181, 0.25], ["S", "4c", 0, 0.2938, 0.25]]}}, "notes_on_the_results": {"notes": ["DFT reaches this structure both by itself and after a learned potential has taken the relaxation's first steps. No distortion of lower symmetry was looked for, except any that an order of spins or orbitals brings, so the crystal may be unstable against one.", "Through its 4 Te and 5 S, La shares faces with 4 La, edges with 4 La, and corners with 4 La.", "The strongest bonds, judged by their lengths, form layers, and the shortest contact between those is Te–Te at 4.32 Å.", "The relaxed crystal is itself among the listed phases, one built by analogy with a form of LaTe₂Se.", "No lower state came from starting with parallel spins."]}, "run_times": {"relaxation_and_ground_state": ["The learned potential PET-MAD, first guess at the structure, which DFT may not use (8 atoms): 13 s on 4 vCPUs (AMD EPYC).", "r²SCAN+rVV10 single point, 5 runs (8 atoms): from 9 s (128 k-points, light settings) to 18 s (60 k-points, spin-polarised) on 4 vCPUs (AMD EPYC), summing to 74 s.", "r²SCAN+rVV10 relaxation, 3 runs (8 atoms): from 10 s (80 k-points, 5 steps) to 25 s (384 k-points, 6 steps) on 16 vCPUs (AMD EPYC), summing to 49 s.", "r²SCAN+rVV10 relaxation (8 atoms, 80 k-points, 4 steps): 15 s on 4 vCPUs (AMD EPYC).", "r²SCAN+rVV10 single point with band energies (8 atoms, 243 k-points, bands at 198 k-points): 13 s on 16 vCPUs (AMD EPYC).", "r²SCAN+rVV10 single point with density of states (8 atoms, 100 k-points, 800-point k-mesh for the density of states): 11 s on 16 vCPUs (AMD EPYC).", "r²SCAN+rVV10+SOC single point with density of states (8 atoms, 100 k-points, 800-point k-mesh for the density of states): 26 s on 16 vCPUs (AMD EPYC).", "Together these used 33 vCPU-minutes."]}}